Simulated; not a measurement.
{"title": "Diffusion of Mo through OsAl, by Al vacancies", "series": ["Guests in OsAl, on the Al site", "Mo in intermetallic compounds, on a host atom's site"], "method": "Plane-wave PAW DFT in our DFT code, in a neutral periodic cell of the ideal crystal, of fixed size, at 0 K, with no zero-point energy or spin–orbit coupling. The learned potentials PET-MAD-S 1.6 and PET-OMat-S 1.0 proposed starting structures, and give none of the values. r²SCAN relaxed them with quicker settings: a 2×2×2 k-mesh, a smearing of 0.2 eV, coarser grids, larger cores for a host's late metals, and plane waves that fade out around 390 eV. r²SCAN's energies are single points at those structures, on a 5×5×5 mesh (interpolated from a coarser one) with that cutoff at 570 eV and a search for lower electronic and magnetic states, and are extrapolated from a smearing of 0.1 eV to none. PBEsol, RPBE and optB86b-vdW gave single points on the coarse mesh, with spin only where r²SCAN has moments and with those structures stretched to each one's own lattice, and take r²SCAN's correction for the mesh.", "search": "As the barrier was high, each potential led a search of its own. In the one that is kept, the potential found 12 forms and tried 60 paths between them. Over both, r²SCAN made 39 relaxations, screened the saddles that could matter by single points, and made 11 climbing-image elastic bands, from bent starts. No saddle's vibrations were calculated. The search allows one vacancy, within 5.4 Å of the guest, and at most one host atom on a wrong site, so it leaves out clusters of vacancies. This is diffusion through the perfect lattice, while in a real film grain boundaries are often much faster.", "definitions": "The migration barrier is the highest saddle of the lowest path found on which the guest can travel without end, over the defect's lowest form. The pair has to travel as a whole, so the vacancy must also get round the guest, or leave it and come back. A binding energy is positive where the two attract. The activation energies are the highest saddle over the lone guest on its site, with and without the cost of making the vacancy, and hold at low temperature while few guests are paired. But where a vacancy costs less than the binding energy, most guests on these sites are paired in equilibrium, so the one with equilibrium vacancies counts from the pair, and equals the migration barrier. Clusters aren't allowed for. A guest that prefers another sort of site has to pay that difference too. A removed host atom goes to a reservoir at either of two limits. Each is where the host meets that pure element (hexagonal close-packed Os; face-centred cubic Al) or, if that comes first, where the other element's vacancies cost nothing. Each method has its own limits, which are named as in r²SCAN. These are outer bounds, which ignore antisites, the host's other compounds and any that the guest would form. A relaxation volume is by how much the defect would swell a free crystal, and directions are on the conventional cell's three axes.", "known_errors": "Against measurements, the main method's activation energies with equilibrium vacancies, taken at a pure element's chemical potential or midway between the two and not at these records' narrower limits, were 51% off on average (2.25 eV, and at worst 101% too high, for Mo in MoSi₂) for 10 cases in TiC, ZrC, NbC, NiAl, MoSi₂, TiSi₂, CoSi₂ and TiN, and 9 were too high. That misses our mark for the values. The other functionals erred alike. The cell's size and the search's limits explain a part. The rest, which wasn't tested, is probably that real samples are off stoichiometry, and diffuse by clusters of defects or along boundaries. So diffusion in a real film may be many decades faster. The barrier wasn't checked apart from the other terms. In tests, a final mesh 1.6 times as dense moved 9 barriers by 0.01 eV on average (0.4% of their size, and 0.03 eV at most), and 21 vacancies' formation energies by 0.03 eV on average (1.4% of their size, and 0.13 eV at most). Cells of twice the size moved 14 barriers by 0.09 eV on average (3.0% of their size, and 0.39 eV at most), and 12 vacancies' formation energies by 0.07 eV on average (2.3% of their size, and 0.29 eV at most). VASP in our DFT code's place moved 7 barriers by 0.01 eV on average (0.3% of their size, and 0.02 eV at most), and 4 vacancies' formation energies by 0.01 eV on average (0.3% of their size, and 0.02 eV at most). The search can miss a lower path or form. Of 53 routes that a test searched again, twice as hard and with other potentials, 4 ended with a saddle or a resting form over 0.1 eV lower, and 2 with one that much higher, by up to 23% of the barrier. Binding energies are less sure in proportion. The denser mesh moved 7 of them by 0.03 eV on average (9% of their size, and 0.06 eV at most), and the larger cells moved 10 by 0.04 eV (10%, and 0.14 eV at most).", "host": {"name": "OsAl", "structure": "CsCl type", "space_group": "Pm-3m (221)", "r²SCAN lattice constants, Å": [2.998, 2.998, 2.998], "r²SCAN bulk modulus, GPa": 253, "supercell": "108 sites, at least 12.72 Å from their images", "formation energy, eV per atom": {"r²SCAN": -0.44, "PBEsol": -0.35, "RPBE": -0.36, "optB86b-vdW": -0.37}, "r²SCAN mean Bader charges, e": {"Os": -2.29, "Al": 2.29}, "r²SCAN chemical potentials, in eV from the pure elements'": {"Os-rich": {"Os": 0.0, "Al": -0.89}, "Al-rich": {"Os": -0.89, "Al": 0.0}}}, "values": {"migration barrier, eV": {"r²SCAN": 5.22, "PBEsol": 5.01, "RPBE": 4.68, "optB86b-vdW": 4.77}, "vacancy's formation energy, eV": {"against pure Al": {"r²SCAN": 3.09, "PBEsol": 3.01, "RPBE": 2.78, "optB86b-vdW": 2.98}, "Os-rich": {"r²SCAN": 2.2, "PBEsol": 2.31, "RPBE": 2.06, "optB86b-vdW": 2.25}, "Al-rich": {"r²SCAN": 3.09, "PBEsol": 3.01, "RPBE": 2.78, "optB86b-vdW": 2.98}}, "activation energy with equilibrium vacancies, eV": {"Os-rich": {"r²SCAN": 7.35, "PBEsol": 7.2, "RPBE": 6.61, "optB86b-vdW": 6.9}, "Al-rich": {"r²SCAN": 8.23, "PBEsol": 7.91, "RPBE": 7.34, "optB86b-vdW": 7.63}}, "the lone vacancy": "It rebuilds itself, which gains 1.41 eV in r²SCAN with the quicker settings. Empty or shared site: Os. An atom of Os stands on a site of Al.", "binding energy of the lowest pair, eV": {"r²SCAN": 0.08, "PBEsol": 0.12, "RPBE": 0.12, "optB86b-vdW": 0.12}, "activation energy at a fixed concentration of vacancies, eV": {"r²SCAN": 5.15, "PBEsol": 4.89, "RPBE": 4.56, "optB86b-vdW": 4.65}, "the path's highest hop that moves the guest": {"in which": "the guest moves 2.81 Å", "its top over the lowest pair, eV": {"r²SCAN": 5.22, "PBEsol": 5.01, "RPBE": 4.68, "optB86b-vdW": 4.77}}, "directions": "That barrier is for travel in all three dimensions.", "agreement": "r²SCAN, PBEsol, RPBE and optB86b-vdW put the migration barrier from 4.68 to 5.22 eV, a spread of 10% of r²SCAN's value."}, "rates": {"about": "Each is log₁₀ of a rate in s⁻¹, as ν exp(−E/kT) with that functional's energy. ν is 5 THz, the frequency in a sine-shaped well of the limiting hop's r²SCAN height, length and mass. That leaves out the entropy and the number of equivalent hops, which can add two or more decades, and an error of 0.1 eV is 0.75 decades at 400 °C.", "one pair's passages over the highest saddle": {"100 °C": {"r²SCAN": -57.8, "PBEsol": -54.9, "RPBE": -50.5, "optB86b-vdW": -51.8}, "400 °C": {"r²SCAN": -26.4, "PBEsol": -24.8, "RPBE": -22.4, "optB86b-vdW": -23.0}, "800 °C": {"r²SCAN": -11.8, "PBEsol": -10.8, "RPBE": -9.3, "optB86b-vdW": -9.7}}}, "the lowest form, in r²SCAN": {"form": "The guest is on a site of Al, 0.12 Å from its centre. Empty or shared site: Os (2.5 Å from the guest). An atom of Os (4.8 Å from the guest) stands on a site of Al.", "guest's nearest atoms' distances, Å": {"Os": [2.57, 2.57, 2.57, 2.66, 2.66, 2.66, 2.66], "Al": [2.92, 2.92, 2.92, 3.07, 3.08, 3.08]}, "guest's Bader charge, e": 0.98, "guest's Bader volume, Å³": 13.1, "guest's moment, μB": 0.0, "relaxation volume, Å³": 1.5, "atoms around the guest (x y z from it, Å)": "Os -1.58 -1.43 1.43; Os 1.43 1.58 1.43; Os 1.44 -1.44 -1.58; Os -1.53 1.53 -1.53; Os -1.58 1.58 1.45; Os -1.58 -1.45 -1.58; Os 1.45 1.58 -1.58; Al -0.06 0.06 2.92; Al 2.92 0.06 -0.05; Al -0.06 -2.92 -0.05; Al -0.07 0.07 -3.07; Al -3.08 0.07 -0.07; Al -0.07 3.08 -0.07"}, "the highest saddle, in r²SCAN": {"on a hop in which": "the guest moves 2.81 Å", "guest's nearest atoms' distances, Å": {"Os": [2.38, 2.4, 2.4, 2.46]}, "guest's Bader charge, e": 0.93, "guest's Bader volume, Å³": 14.1, "guest's moment, μB": 0.0, "relaxation volume, Å³": 4.3, "atoms around the guest (x y z from it, Å)": "Os -1.72 0.00 -1.65; Os 1.95 0.00 -1.40; Os -1.41 0.00 1.95; Os 1.71 0.00 1.76; Al 0.21 -1.48 -2.85; Al 0.21 1.48 -2.85; Al -2.88 -1.49 0.26; Al -2.88 1.50 0.26; Os -1.27 -2.80 -1.24; Os -1.27 2.81 -1.24; Os 1.61 -2.85 -1.21; Os 1.61 2.85 -1.21"}, "path": {"about": "Energies here are r²SCAN's with the quicker settings, over form A, which is the lowest with the final ones. These hops can be repeated without end, and each round advances the guest by 1.73 Å along [1 -1 -1] on average.", "forms": {"A": {"energy, eV": 0.0, "form": "The guest is on a site of Al, 0.12 Å from its centre. Empty or shared site: Os (2.5 Å from the guest). An atom of Os (4.8 Å from the guest) stands on a site of Al."}, "B": {"energy, eV": 1.35, "form": "The guest is on a site of Al, 0.06 Å from its centre. Empty site: Al (5.1 Å from the guest)."}, "C": {"energy, eV": 1.46, "form": "The guest is on a site of Al, 0.06 Å from its centre. Empty site: Al (4.2 Å from the guest)."}, "D": {"energy, eV": 1.34, "form": "The guest is on a site of Al, 0.1 Å from its centre. Empty site: Al (2.9 Å from the guest)."}}, "hops": [{"from": "A", "to": "B", "in which": "an atom of Os moves 2.2 Å", "top, eV": 2.14}, {"from": "B", "to": "C", "in which": "an atom of Al moves 3.1 Å", "top, eV": 4.21}, {"from": "C", "to": "D", "in which": "an atom of Al moves 3.05 Å", "top, eV": 4.11}, {"from": "D", "to": "D", "in which": "the guest moves 2.81 Å", "top, eV": 5.27}, {"from": "D", "to": "C", "in which": "an atom of Al moves 3.05 Å", "top, eV": 4.11}, {"from": "C", "to": "B", "in which": "an atom of Al moves 3.1 Å", "top, eV": 4.21}, {"from": "B", "to": "A", "in which": "an atom of Os moves 2.2 Å", "top, eV": 2.14}]}, "run_times": ["r²SCAN relaxation of the perfect supercell, in our DFT code (108 atoms): 31 s on 16 vCPUs (AMD EPYC).", "r²SCAN single points at the full cutoff, on the fine mesh with a search for lower electronic states, and on the coarse mesh, in our DFT code, 5 runs (107 to 108 atoms): 37 to 52 s each on one H100.", "single points in PBEsol, RPBE, optB86b-vdW, in our DFT code, 4 runs (107 to 108 atoms): 12 to 26 s each on one H100.", "relaxations of a reference crystal or molecule in each functional, in our DFT code, 8 runs (1 to 2 atoms): 6 to 20 s each on 8 vCPUs (AMD EPYC, Intel Xeon).", "a search for forms and paths with the learned potential PET-MAD-S 1.6, which only proposes structures (107 atoms): 1,052 s on 8 vCPUs (Intel Xeon).", "a stretch of the search for the lowest path, which is many r²SCAN relaxations and elastic bands, in our DFT code, 2 runs (107 atoms): 134 to 136 s each on one H100.", "a search for forms and paths with the learned potential PET-OMat-S 1.0, which only proposes structures (107 atoms): 1,483 s on 8 vCPUs (AMD EPYC).", "a search for single sites' forms with the learned potential PET-MAD-S 1.6, which only proposes structures, 2 runs (107 to 108 atoms): 60 to 162 s each on 4 vCPUs (Intel Xeon).", "r²SCAN relaxations of one site, in our DFT code, 2 runs (107 to 108 atoms): 82 to 93 s each on 8 vCPUs (AMD EPYC, AMD EPYC 9755)."]}